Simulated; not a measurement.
{"formula": "LiAl(SeO4)2", "space_group": "C2/m", "property": "effective masses", "method": {"name": "r²SCAN without spin–orbit coupling or phonons, as the bare bands' conductivity masses, averaged over each edge's carriers at 300 K", "program": "The DFT code and BoltzTraP2 26.3.1", "known_error": "In our tests against HSE06 with spin–orbit coupling, r²SCAN's mean masses were 8% off for the electrons of 12 semiconductors and 13% off for the holes of nine, which were mostly too light."}, "notes": ["A carrier's mass is the harmonic mean over directions.", "The distance to the next band is the least at one k-point, among the states within 0.1 eV of the edge.", "Coordinates of k are in the reciprocal axes of the conventional cell.", "The remaining notes are on the crystal's structure and ground state.", "The gap in r²SCAN is typically 20 to 30% too narrow, by our tests."], "structure": {"cell": {"a": 8.01, "b": 5.315, "c": 6.523, "beta": 92.52}, "sites": [["Li", "2a", 0, 0, 0], ["Al", "2c", 0, 0, 0.5], ["Se", "4i", 0.3464, 0, 0.2666], ["O", "4i", 0.2287, 0, 0.467], ["O", "4i", 0.2461, 0, 0.049], ["O", "8j", 0.0291, 0.249, 0.7142]], "relaxed_in": "r²SCAN", "starting_structure": "a calculated one, made by putting other elements into a structure from the Materials Project or the Crystallography Open Database and relaxing it with the learned potential PET-OMat"}, "values": {"electron_mass_mₑ": 0.61, "electron_masses_by_direction_mₑ": {"along b": 0.42, "at 19° from a": 0.74, "at 19° from the normal to the ab plane": 0.85}, "electron_density_of_states_mass_mₑ": 0.62, "effective_density_of_conduction_states_at_300_K_per_cm3": 1.2e+19, "conduction_bottom_at": "Γ", "distance_to_the_next_conduction_band_eV": 1.01, "hole_mass_mₑ": 2.4, "hole_masses_by_direction_mₑ": {"along b": 1.2, "at 19° from the normal to the ab plane": 3.1, "at 19° from a": 15}, "hole_density_of_states_mass_mₑ": 3.4, "effective_density_of_valence_states_at_300_K_per_cm3": 1.6e+20, "valence_top_at": "zone-boundary point k = (1, 0, 0)", "distance_to_the_next_valence_band_eV": 0.38}, "ground_state": {"method": "r²SCAN", "program": "dft", "energy_above_hull_meV_per_atom": 10, "magnetic_order": "none"}, "run_times": {"this_property": ["r²SCAN single point with band energies (12 atoms, 75 k-points, bands at 115 k-points): 12 s on 4 vCPUs (AMD EPYC).", "r²SCAN single point with band energies, 4 runs (12 atoms, 75 k-points): from 4 s (bands at 291 k-points) to 8 s (bands at 320 k-points) on 16 vCPUs, summing to 24 s.", "BoltzTraP2, band interpolation and Boltzmann transport (12 atoms, 3 bands, 615 irreducible k-points): 6 s on 4 vCPUs (AMD EPYC).", "Together these used 7.6 vCPU-minutes."]}}